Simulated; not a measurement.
{"what": "The least recoil energy that knocks AlF off a surface, as in sputtering and in the ion step of plasma atomic layer etching", "surface": "AlN(0001), with three F for every four top Al atoms", "kick": "It's given to the group AlF, led by its Al, with ligands that it shared with its neighbours, along the outward normal. All its atoms get the same velocity, whereas a real collision usually hits one. Of a recoil of the Al alone, only 59% would be the motion of the group as a whole, so its threshold could be quite different.", "series": "Other records change the material, its ending, the modifier, its coverage, the kicked atoms or the angle.", "method": "Born–Oppenheimer molecular dynamics in plane-wave PAW DFT, with r²SCAN in VASP, a cutoff of 400 eV and no dipole correction. It has Γ alone, Gaussian smearing of 0.08 eV, whose free energy it follows, and the PAW files Al, F, H and N.", "search": "The kicked atoms are given one common velocity, and the rest start still, at 0 K. Velocity Verlet moves them on VASP's forces, with no thermostat and a time step that keeps each move under about 0.1 Å. As bonds stretch, the electrons are solved again from spin-polarised starts, and a lower state is taken. A trial near the threshold then goes back to about where that state became the lower. The energy that it still gains is added to the outward motion of the kicked atoms and their ligands. A trial ends once the leading atom has turned back, or has come clear, with whatever it carries, by 2.5 Å more than the covalent radii's sum and at least 4 Å, or by 0.8 Å less once it's over the whole slab and pulled by under 0.2 eV/Å. One that does neither in 1.6 ps or 700 steps, or that nears the slab's next image, counts as not leaving. One that is clear counts as leaving if it has energy to spare. That is its kinetic energy along the normal, less the binding that remains and the numerical drift of the total energy, of which a hot molecule, or one with atoms that weren't kicked, is charged only its rise's share. The binding comes from the slab and the fragment calculated apart, each neutral and as it stands. Kicks are tried until one that takes it off and one that doesn't lie within 6%. That assumes that a stronger kick never does less, which can fail where the atom runs into others or can take them with it. Where that seemed likely, a weaker kick was tried too.", "limits": "This is one site and one direction, and counts only the first flight. What leaves is taken to be neutral, and the electrons stay in their lowest state that was found. Their total spin is free to change, which a real flight may be too quick for, and would then cost more. There are no vibrations, which would spread the threshold, and no spin–orbit coupling, which would lower it for a heavy open-shell atom. It isn't the ion energy at which sputtering begins, since an ion passes on only part of its energy, and that has to be turned outwards.", "check_against_measurements": "Three thresholds in r²SCAN were checked against electron-beam damage. A threshold's largest part is the energy to free an atom, which was checked by 24 elements' cohesive energies, without zero-point or spin–orbit terms. In r²SCAN those are a mean of 0.36 eV (6%) off, and the differences between elements 0.51 eV (25%), of which 94% have the right sign. The three thresholds meet the marks that were set beforehand, and those differences miss theirs, of 20%. Neither check has a surface of this sort, so it's unchecked.", "slab": "Al₄₈F₉H₉N₄₈, over 100 Å². The slab was cut from the bulk crystal, with 4 bilayers, and H on three in four of the back's N atoms, which fills its bands. The lowest 2 bilayers and those H are held. The top's arrangement is the lowest in DFT of several that annealing with the learned potential PET-MAD-S proposed. The slab is undoped, so the field of the crystal's spontaneous polarisation isn't screened by carriers. Its lowest empty level lies at its back, which narrows its gap and can take an adsorbate's electron. In the pattern that was calculated for this cell, two F in three lean into uneven bridges. Its lattice is r²SCAN+rVV10's, from our DFT code. Its free atoms were relaxed in r²SCAN in VASP, to a largest force of 0.04 eV/Å.", "threshold_in_r²SCAN": {"eV": 13.3, "between_eV": [12.99, 13.7], "found": "as the middle of those two kicks, to within 2.7%", "the_Al_leaves_just_above_it_as": "AlF₂"}, "the_kicked_atoms": {"about": "In r²SCAN, before the kick. Bonds are judged by distance, up to 1.25 times the covalent radii's sum, but none is counted between a compound's cations, and only one for an H on a non-metal. Bader's charges scatter by about 0.1 e between like atoms.", "kicked_mass_Da": 46.0, "depth_of_the_Al_under_the_highest_atom_Å": 1.81, "bonds_to_the_rest_Å": {"Al–N": [1.85, 1.86, 1.91], "F–Al": [2.13]}, "bonds_within_the_group_Å": {"Al–F": [1.84]}, "in_the_way": "Going straight, a kicked Al would pass 2.20 Å from F 112. They're 2.57 Å apart at rest, and their covalent radii sum to 1.78. That atom is carried off too.", "Bader_charges_e": {"the_kicked_Al": 2.43, "the_whole_group": 1.53, "mean_of_the_atoms_that_hold_it": {"Al": 2.44, "N": -2.36}}, "the_slab's_gap_on_these_k_points_eV": 3.96}, "frozen_removal_energy": {"about": "The energy to take the kicked atoms far away with every atom frozen, theirs and the slab's, as single points on the r²SCAN structure. The slab and the free atoms are each neutral, and each the lowest that a few starting spins led to. The other methods start from r²SCAN's electronic states, and only rVV10 has long-range dispersion. Nothing relaxes, so it's more than a desorption energy.", "eV": {"r²SCAN": 10.1, "r²SCAN+rVV10": 10.35, "PBEsol": 9.93, "RPBE": 8.5, "HSE06": 9.99}, "the_methods": "agree that it costs energy", "spread_eV": 1.85, "spread_%_of_r²SCAN's": 18.3, "moments_in_r²SCAN_μB": {"free AlF": 0, "the slab that is left": 2.0}}, "trials_in_r²SCAN": [{"kick_eV": 12.99, "outcome": "the Al turned back", "after_fs": 337, "steps_calculated": 137, "highest_rise_of_the_group's_centre_Å": 4.32, "gained_by_changes_of_spin_state_eV": 0.05, "drift_of_the_total_energy_%_of_the_kick": 2.4}, {"kick_eV": 13.7, "outcome": "AlF₂ leaves", "after_fs": 175, "steps_calculated": 84, "highest_rise_of_the_group's_centre_Å": 4.68, "kinetic_energy_along_the_normal_eV": 0.52, "binding_that_remains_eV": 0.21, "spare_eV": 0.31, "gained_by_changes_of_spin_state_eV": 0.01, "drift_of_the_total_energy_%_of_the_kick": 0.0}, {"kick_eV": 14.45, "outcome": "AlF₂ leaves", "after_fs": 146, "steps_calculated": 78, "highest_rise_of_the_group's_centre_Å": 4.74, "kinetic_energy_along_the_normal_eV": 1.16, "binding_that_remains_eV": 0.18, "spare_eV": 0.89, "gained_by_changes_of_spin_state_eV": 0.03, "drift_of_the_total_energy_%_of_the_kick": 0.9}], "the_slowest_flight_that_left": {"about": "In r²SCAN, after the kick of 13.7 eV. The rise, the kinetic energy and the pull are along the normal, for the centre of mass of the kicked atoms with any ligands that hung on them, less any that have broken away. Their moment is that within the PAW spheres, which hold only part of it.", "columns": ["fs", "rise_Å", "kinetic_energy_eV", "the_cell's_potential_energy_eV", "pull_back_eV_per_Å", "moment_μB"], "rows": [[7.24, 0.54, 11.99, 1.63, 5.57, 0.0], [15.16, 1.06, 8.65, 4.35, 6.75, 0.0], [24.25, 1.55, 5.44, 6.82, 6.23, 0.0], [36.52, 2.04, 2.63, 8.46, 4.99, 0.0], [54.69, 2.52, 1.23, 9.91, 0.29, 0.0], [77.36, 3.01, 0.96, 9.76, 0.74, 0.3], [104.63, 3.53, 1.12, 10.49, -2.13, 0.25], [127.31, 4.01, 0.71, 9.82, 2.39, 0.31], [163.78, 4.5, 0.78, 10.47, -0.16, 0.25]], "hardest_pull_eV_per_Å": 6.75, "at_a_rise_of_Å": 1.06, "as_AlF₂_comes_clear": {"angle_from_the_normal_deg": 45, "kinetic_energy_of_its_sideways_motion_eV": 0.54, "kinetic_energy_of_its_rotation_and_vibration_eV": 0.42, "kinetic_energy_of_the_slab_eV": 1.89, "largest_move_of_an_atom_of_the_slab_Å": 0.89}}, "tests_of_the_method": {"The frozen removal energy in r²SCAN on a shifted 2×2 mesh": {"eV": 10.15, "difference_eV": 0.05, "difference_%": 0.5}}, "structure": {"about": "In Å, with atoms counted from 0.", "cell": [[10.752, 0.0, 0.0], [-5.376, 9.311, 0.0], [0.0, 0.0, 24.8]], "symbols": ["N", "N", "N", "N", "N", "N", "N", "N", "N", "N", "N", "N", "Al", "Al", "Al", "Al", "Al", "Al", "Al", "Al", "Al", "Al", "Al", "Al", "N", "N", "N", "N", "N", "N", "N", "N", "N", "N", "N", "N", "Al", "Al", "Al", "Al", "Al", "Al", "Al", "Al", "Al", "Al", "Al", "Al", "N", "N", "N", "N", "N", "N", "N", "N", "N", "N", "N", "N", "Al", "Al", "Al", "Al", "Al", "Al", "Al", "Al", "Al", "Al", "Al", "Al", "N", "N", "N", "N", "N", "N", "N", "N", "N", "N", "N", "N", "Al", "Al", "Al", "Al", "Al", "Al", "Al", "Al", "Al", "Al", "Al", "Al", "H", "H", "H", "H", "H", "H", "H", "H", "H", "F", "F", "F", "F", "F", "F", "F", "F", "F"], "positions": [[-0.896, 4.656, 3.022], [-0.898, 7.759, 3.023], [-3.583, 9.309, 3.023], [1.793, 3.105, 3.023], [1.793, 6.206, 3.023], [4.48, 1.552, 3.022], [4.478, 4.656, 3.023], [4.48, 7.759, 3.022], [7.169, 0.002, 3.022], [7.169, 3.102, 3.022], [-3.583, 6.209, 3.022], [9.854, 1.552, 3.023], [-1.755, 6.144, 3.586], [3.621, 0.064, 3.586], [0.896, 1.552, 3.617], [0.823, 4.656, 3.586], [0.896, 7.759, 3.617], [3.621, 3.04, 3.586], [3.621, 6.271, 3.586], [3.621, 9.248, 3.586], [6.198, 1.552, 3.586], [6.272, 4.656, 3.617], [6.198, 7.759, 3.586], [-1.755, 3.167, 3.586], [-1.792, 6.208, 5.481], [3.584, 0.0, 5.481], [0.896, 1.552, 5.481], [0.896, 4.656, 5.481], [0.896, 7.759, 5.481], [3.584, 3.104, 5.481], [3.584, 6.208, 5.481], [8.96, 0.0, 5.481], [6.272, 1.552, 5.481], [6.272, 4.656, 5.481], [-4.48, 7.759, 5.481], [-1.792, 3.104, 5.481], [-0.896, 4.656, 6.069], [-0.896, 7.759, 6.069], [1.792, 0.0, 6.069], [1.792, 3.104, 6.069], [1.792, 6.208, 6.069], [4.48, 1.552, 6.069], [4.48, 4.656, 6.069], [4.48, 7.759, 6.069], [7.168, 0.0, 6.069], [7.168, 3.104, 6.069], [-3.584, 6.208, 6.069], [-0.896, 1.552, 6.069], [-0.921, 4.635, 7.928], [-0.862, 7.748, 7.927], [1.793, 0.002, 7.965], [1.785, 3.069, 7.927], [1.79, 6.208, 7.965], [4.51, 1.564, 7.928], [4.458, 4.676, 7.927], [4.482, 7.757, 8.009], [1.787, 9.309, 8.009], [7.165, 3.108, 7.965], [-3.591, 6.237, 7.927], [-0.892, 1.554, 8.008], [-1.792, 6.208, 8.485], [3.618, 0.0, 8.476], [0.909, 1.54, 8.632], [0.879, 4.627, 8.475], [0.9, 7.742, 8.632], [3.584, 3.104, 8.485], [3.568, 6.202, 8.625], [8.96, 0.0, 8.637], [6.275, 1.569, 8.626], [6.255, 4.684, 8.483], [-4.467, 7.771, 8.625], [8.944, 3.109, 8.625], [-1.793, 6.208, 10.326], [3.709, 0.0, 10.295], [0.962, 1.532, 10.576], [0.834, 4.549, 10.294], [0.881, 7.692, 10.578], [3.583, 3.105, 10.325], [3.535, 6.161, 10.57], [8.96, 0.0, 10.549], [6.257, 1.619, 10.573], [6.21, 4.763, 10.299], [-4.414, 7.779, 10.572], [8.911, 3.15, 10.571], [-0.88, 4.742, 10.998], [-0.979, 7.73, 10.999], [-3.347, 9.31, 11.118], [1.858, 3.162, 10.997], [1.678, 6.002, 11.117], [4.398, 1.582, 10.998], [4.495, 4.57, 11.0], [4.493, 7.738, 11.137], [7.144, 0.001, 11.142], [7.053, 3.308, 11.118], [-3.517, 6.151, 10.999], [-0.884, 1.573, 11.141], [-0.886, 7.759, 2.0], [1.787, 0.009, 2.0], [1.787, 3.095, 2.0], [1.787, 6.216, 2.0], [4.49, 4.656, 2.0], [1.787, 9.302, 2.0], [7.163, 3.113, 2.0], [7.163, 6.198, 2.0], [-0.886, 1.552, 2.0], [-2.25, 7.957, 12.322], [3.131, 1.358, 12.322], [2.3, 4.383, 12.318], [-0.059, 5.722, 12.324], [4.59, 7.564, 12.804], [6.949, 0.004, 12.808], [5.319, 3.582, 12.323], [7.676, 4.935, 12.321], [-0.789, 1.745, 12.807]], "held_atoms": [0, 1, 2, 3, 4, 5, 6, 7, 8, 9, 10, 11, 12, 13, 14, 15, 16, 17, 18, 19, 20, 21, 22, 23, 24, 25, 26, 27, 28, 29, 30, 31, 32, 33, 34, 35, 36, 37, 38, 39, 40, 41, 42, 43, 44, 45, 46, 47, 96, 97, 98, 99, 100, 101, 102, 103, 104], "kicked_atoms": [84, 108], "direction_of_the_kick": [0, 0, 1], "moves_of_over_0.2_Å_by_the_end_of_the_trial_at_13.7_eV": {"Al 63": [-0.02, -0.05, 0.25], "N 75": [0.19, 0.02, 0.18], "N 78": [0.07, 0.21, -0.12], "N 80": [0.08, -0.05, -0.19], "Al 84": [-1.3, -0.65, 4.92], "Al 88": [0.09, 0.1, -0.29], "Al 90": [-0.14, 0.12, -0.1], "Al 94": [-0.02, 0.16, -0.23], "Al 95": [0.1, 0.18, -0.03], "F 107": [0.74, 0.04, -0.03], "F 108": [-2.66, -3.14, 4.36], "F 109": [0.15, 0.17, 0.03], "F 110": [0.1, 0.18, -0.06], "F 111": [0.76, -0.41, 0.23], "F 112": [0.67, 0.03, 2.01], "F 113": [-0.07, 0.46, -0.09]}}, "run_times": ["r²SCAN relaxation in VASP (114 atoms): 345 s on 32 vCPUs (AMD EPYC).", "single point in VASP (r²SCAN), 6 runs (111 to 114 atoms): 54 to 559 s each on 32 vCPUs (AMD EPYC).", "single points of a free atom or molecule in VASP, in several spin states (r²SCAN), 3 runs (2 to 3 atoms): 40 to 64 s each on 16 vCPUs (AMD EPYC).", "a leg of a r²SCAN trajectory in VASP, 5 runs (114 atoms): 1,354 to 4,545 s each on 32 vCPUs (AMD EPYC, Intel Xeon).", "single points in VASP (r²SCAN, r²SCAN+rVV10, PBEsol, RPBE), 2 runs (112 to 114 atoms): 101 to 241 s each on 32 vCPUs (AMD EPYC).", "single points of a free atom or molecule in VASP, in several spin states (r²SCAN, r²SCAN+rVV10, PBEsol, RPBE) (2 atoms): 60 s on 16 vCPUs (AMD EPYC).", "r²SCAN single point in VASP, with Bader's charges by critic2 (114 atoms): 105 s on 32 vCPUs (AMD EPYC).", "single points in VASP (r²SCAN, HSE06), 2 runs (112 to 114 atoms): 429 to 543 s each on 32 vCPUs (AMD EPYC).", "single points of a free atom or molecule in VASP, in several spin states (r²SCAN, HSE06) (2 atoms): 69 s on 16 vCPUs (Intel Xeon)."]}